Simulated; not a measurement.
{"property": "adsorption energy", "adsorbate": "H", "adsorbate_name": "hydrogen atom", "adsorbate_formula": "H", "surface": "bare α-Al₂O₃(1-102)", "series": ["Adsorption of single atoms on bare α-Al₂O₃(1-102), changing the element", "Adsorption of H on bare Al₂O₃, changing its form and face", "Adsorption of H on α-Al₂O₃(1-102), changing how the surface is ended"], "definition": "The energy of the slab with one adsorbate, less those of the relaxed clean slab and the free adsorbate, so that a negative one means binding. It has no zero-point, thermal or spin–orbit term.", "method": "Plane-wave PAW DFT, with a dipole correction and Gaussian smearing of 0.01 eV, extrapolated to none. r²SCAN+rVV10 relaxed the slabs at a cutoff of 570 eV with the Γ point. rev-vdW-DF2, RPBE-D3, HSE06-D3 and ωB97M-V are self-consistent single points on those structures, at 510 eV (570 for ωB97M-V). D3 is the dftd3 library's, with zero damping for RPBE and Becke–Johnson damping for HSE06. The free adsorbate is in a box, at Γ. The DFT code's cutoffs are the middle of a smooth edge, and its single points have its search for lower electronic states. Its runs with the adsorbate are spin-polarised, with the total moment held.", "slab": "The slab was cut from the bulk crystal, with 3 layers of five planes, of which the lowest is held. Its back is bare and relaxed. Its cell has 90 O and 60 Al, and one adsorbate on one side, which is 0.82 per nm².", "search": "The learned potential PET-MAD with D3 proposed poses from 64 starts and 8 further moves. DFT took a few steps in 6 trials, and went on to relax 3. The search didn't look for reactions with the surface or for sites beneath it, which may lie lower. Starts were put in contact, so a barrier may lie between the gas and a structure here.", "known_errors": "Against 25 measured energies of small molecules on bare MgO, TiO₂ and ZnO, r²SCAN+rVV10 passed our check. It missed them by 0.12 eV on average (20% of their mean), always binding too strongly, and changes between like cases by 0.08 eV (23%). The other methods' errors in the energies were 9% in rev-vdW-DF2, 17% in RPBE-D3, 24% in HSE06-D3 and 19% in ωB97M-V. None of those adsorbates was a radical or a reactive fragment, so this case counts as unchecked. In 76 adsorptions of molecules on silicon and, less often, its oxide and nitride, mostly weak ones, the mean differences from our values corrected to CCSD(T) were 8% (0.05 eV) for r²SCAN+rVV10, 10% for rev-vdW-DF2, 12% for ωB97M-V, 15% for RPBE-D3 and 17% for HSE06-D3. In 70 random cases, two searches that were at least as thorough as this one differed by over 0.05 eV in five (by up to 1.2 eV, or about 50%), and in a sixth only one of them found a minimum with the molecule whole. So a lower structure is missed in a few per cent or more. In 25 cases, 1.3 to 2 times the area moved the energy by 0.02 eV on average (1%), and 0.19 at most. In 27 cases on nine crystalline faces, a slab half as thick again moved it by 0.01 eV on average (1%) and 0.08 at most, but on rutile TiO₂(110) the thickness moved it by up to 0.3 eV (12%).", "adsorption_energy_eV": {"r²SCAN+rVV10": -0.79, "rev-vdW-DF2": -0.93, "RPBE-D3": -0.81, "HSE06-D3": -0.69, "ωB97M-V": -0.53}, "agreement": "The 5 functionals agree on the sign. They span 0.40 eV, or 51% of r²SCAN+rVV10's value.", "the_same_from_half_of_H2_eV": {"r²SCAN+rVV10": 1.54, "rev-vdW-DF2": 1.5, "RPBE-D3": 1.48, "HSE06-D3": 1.58, "ωB97M-V": 1.82}, "in_r²SCAN+rVV10": {"geometry": {"about": "A bond here is a distance within 0.4 Å of the sum of two covalent radii, or 0.3 Å with H.", "binding": "It is bonded to 1 O of the surface.", "bonds_to_the_surface": {"adsorbate H to surface O (which had bonds to 3 Al)": {"ang": [0.99], "bond_index_ICOBI": [0.72]}}, "height_of_its_lowest_H_over_the_outermost_O_ang": 0.76, "largest_move_in_the_slab_but_for_H_ang": {"Al": 0.42}, "shortest_distance_to_its_periodic_images_ang": 10.8}, "parts_of_the_energy_eV": {"straining_the_slab": 1.72, "joining_the_two_in_those_shapes": -2.51}, "rVV10's_term_within_the_whole_eV": -0.06, "bader_charges_e": {"net_on_the_adsorbate's_atoms": 0.55, "at_its_closest_bonds_before_and_after": {"surface O (which had bonds to 3 Al)": [-1.7, -1.53]}}, "shift_of_the_vacuum_level_on_adsorption_eV": 0.26, "moments_muB": {"free_adsorbate": 1.0, "clean_slab": 0.0, "slab_with_the_adsorbate": 1.0, "of_which_on_the_adsorbate_by_hirshfeld": 0.1, "largest_on_an_atom_of_the_slab": {"Al": 0.53}}, "vibrations": {"about": "Harmonic and unscaled. The slab is fixed. Modes against the surface are rough, and those under 100 cm⁻¹ aren't listed.", "adsorbed_per_cm": [3187, 960, 776], "change_of_zero_point_energy_on_adsorption_eV": 0.31}, "other_relaxed_structures": [{"binding": "It is bonded to 1 O of the surface.", "closest_bonds": ["adsorbate H to surface O (which had bonds to 3 Al), 0.97 Å"], "energy_from_the_same_zero_eV": -0.67}, {"binding": "It is near enough to the surface's Al for a long or partial bond.", "closest_bonds": ["adsorbate H to surface Al (which had bonds to 5 O), 2.10 Å"], "energy_from_the_same_zero_eV": -0.32}], "structure": {"about": "In Å, from the slab's nearest atom, with z along the outward normal.", "cell_ang": [[10.798, 0.0, 0.0], [0.674, 11.272, 0.0], [0.0, 0.0, 26.0]], "adsorbate": ["H -0.75 -0.13 0.62"], "nearest_atoms_of_the_slab": ["O 0.00 0.00 0.00", "Al 0.88 -1.54 -0.60", "O -2.43 -0.95 -1.09", "Al 0.19 1.88 -0.60", "Al -1.06 -0.06 -1.93", "O -1.64 1.58 -1.09", "O -0.50 -2.62 -0.15", "Al -3.29 0.77 -0.15", "Al -2.24 -2.72 -0.56", "O 0.11 -1.48 -2.28", "O 0.53 1.12 -2.26", "O 1.90 1.88 -0.17", "O 2.44 -0.66 -1.07"]}}, "orbital_levels_from_the_vacuum_eV": {"about": "A thin slab's edges differ from a thick crystal's, and may be those of either face. An empty level within 1.2 eV of the vacuum is left out.", "r²SCAN+rVV10": {"clean_slab_over_the_whole_zone": {"highest_filled": -6.55, "lowest_empty": -1.76}, "free_adsorbate": {"highest_filled": -7.98}, "with_the_adsorbate_on_the_mesh": {"highest_filled": -3.55, "lowest_empty": -2.14, "shares_of_those_on_the_adsorbate": [0.24, 0.12]}}, "HSE06": {"clean_slab_over_the_whole_zone": {"highest_filled": -7.35, "lowest_empty": -1.57}, "free_adsorbate": {"highest_filled": -8.71}, "with_the_adsorbate_on_the_mesh": {"highest_filled": -3.7, "lowest_empty": -1.93, "shares_of_those_on_the_adsorbate": [0.24, 0.12]}}}, "runs_below": "They are those on the slab with its adsorbate, and any that ran out of memory. The references' had like inputs, and are left out with their warnings. The first steps were stopped after six on purpose, which the DFT code can call a failure.", "run_times": ["search for poses with the learned potential PET-MAD-S 1.6.0 and D3 (151 atoms): 784 s on 16 vCPUs (AMD EPYC).", "r²SCAN+rVV10 first steps from several poses in the DFT code, 2 runs (151 atoms): 269 to 604 s each on 8 vCPUs (AMD EPYC).", "r²SCAN+rVV10 relaxation, 3 runs (151 atoms): 132 to 185 s each on 8 vCPUs (AMD EPYC).", "r²SCAN+rVV10 forces at displaced structures, for vibrations, in the DFT code (151 atoms): 384 s on 8 vCPUs (AMD EPYC).", "r²SCAN+rVV10 single point, 3 runs (151 atoms): 155 to 288 s each on 8 vCPUs (AMD EPYC).", "rev-vdW-DF2 and RPBE single points (151 atoms): 167 s on 8 vCPUs (AMD EPYC).", "HSE06 single point (151 atoms): 24 s on one H200.", "ωB97M-V single point (151 atoms): 37 s on one H200."]}